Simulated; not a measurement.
{"formula": "C8H6N2S3", "space_group": "P2_1/c", "property": "orbital make-up of the electronic states", "method": {"name": "r²SCAN+rVV10, with Löwdin's projections of the states", "program": "our DFT code", "known_error": "In our tests on 61 crystals, our DFT code and VASP agreed within 0.05 eV on a centre and 1 point on a share nine times in ten, but another choice of orbitals often changes a share by 10 to 60% of itself, and typically moves a centre by 0.1 eV, or by 0.3 for an early metal's d and 0.7 for a metal's p."}, "notes": ["Our DFT code projects the states on free atoms' orbitals, made orthogonal by Löwdin's method, and our own script averages over energy, so counts and shares are approximate.", "A shell's centre is the mean energy of the middle 80% of its filled states, over all its element's atoms, and its marks are the means around their 10% and 90% points. Its count includes its share of the bonds, so a formally empty shell has one too.", "Energies are from the valence-band top, and states are counted down to −12 eV. A shell may have gaps between its marks, so its centre is a mean and needn't be a level. Weight in a distant band can pull a mark far out, and the centre too.", "The shares of the highest filled and the lowest empty state are means over any states that are degenerate with them. Those within 0.3 eV can differ, since a flatter band nearby can outweigh that state.", "The rest of the states lies in shells that aren't named, such as most elements' outer s, or in no orbital, as between the atoms."], "caution": "Some of these results are doubtful; see the notes after them.", "structure": {"cell": {"a": 3.843, "b": 17.045, "c": 13.62, "beta": 97.37}, "sites": [["C", "4e", 0.0399, 0.1988, 0.3649], ["C", "4e", 0.1774, 0.6744, 0.5272], ["C", "4e", 0.2669, 0.6863, 0.7121], ["C", "4e", 0.3055, 0.6454, 0.623], ["C", "4e", 0.3964, 0.6555, 0.8036], ["C", "4e", 0.3907, 0.0415, 0.7775], ["C", "4e", 0.4314, 0.0827, 0.6892], ["C", "4e", 0.4817, 0.5724, 0.6327], ["H", "4e", 0.0959, 0.715, 0.2808], ["H", "4e", 0.1804, -0.0009, 0.5994], ["H", "4e", 0.2549, 0.5143, 0.2726], ["H", "4e", 0.3295, 0.0781, 0.5357], ["H", "4e", 0.3619, 0.6879, 0.8701], ["H", "4e", 0.5159, 0.5407, 0.5658], ["N", "4e", 0.0999, 0.7413, 0.2126], ["N", "4e", 0.3049, 0.0515, 0.6011], ["S", "4e", 0.0326, 0.2347, 0.4835], ["S", "4e", 0.2027, 0.6316, 0.4186], ["S", "4e", 0.2311, 0.1116, 0.3554]], "relaxed_in": "r²SCAN+rVV10", "starting_structure": "a measured one from the Crystallography Open Database"}, "values": {"filled_shells": {"C 2p": {"electrons_per_atom": 2.6, "centre_eV": -5.63, "lower_mark_eV": -10.0, "upper_mark_eV": -1.6}, "H 1s": {"electrons_per_atom": 0.6, "centre_eV": -7.15, "lower_mark_eV": -10.5, "upper_mark_eV": -4.0}, "N 2p": {"electrons_per_atom": 3.7, "centre_eV": -6.53, "lower_mark_eV": -10.5, "upper_mark_eV": -1.1}, "S 3p": {"electrons_per_atom": 4.1, "centre_eV": -2.58, "lower_mark_eV": -6.5, "upper_mark_eV": -0.5}}, "shares_within_0.3_eV_of_the_valence_band_top_percent": {"S 3p": 47, "C 2p": 34, "N 2p": 17, "the rest": 2}, "shares_within_0.3_eV_of_the_conduction_band_bottom_percent": {"C 2p": 58, "S 3p": 27, "N 2p": 9, "the rest": 5}, "shares_of_the_highest_filled_state_percent": {"S 3p": 50, "C 2p": 33, "N 2p": 16, "the rest": 2}, "shares_of_the_lowest_empty_state_percent": {"C 2p": 60, "S 3p": 23, "N 2p": 10, "H 1s": 1, "the rest": 7}}, "ground_state": {"method": "r²SCAN+rVV10", "program": "our DFT code", "energy_above_hull_meV_per_atom": 181, "magnetic_order": "none"}, "notes_on_the_results": {"notes": ["What a shell has below the lowest energy that is counted, as in the 2s bands of N, O and F, is left out, so its count can be short. That limit may run through a band here, so the marks and centres of H 1s and N 2p may depend on it.", "The remaining notes are on the crystal's structure and ground state.", "In our tests on crystals of molecules, so narrow a gap in r²SCAN+rVV10 was typically 25 to 40% narrower than HSE06's, which may itself be too narrow."]}, "run_times": {"this_property": ["Our DFT code, r²SCAN+rVV10 single point with density of states (76 atoms, 63 k-points, 240-point k-mesh for the density of states): 4.1 min on 16 vCPUs (Intel Xeon)."]}}